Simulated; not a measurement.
{"formula": "Pb2ZrTiO6", "space_group": "Cm", "property": "electric field gradients and quadrupole couplings", "method": {"name": "r²SCAN", "program": "dft", "known_error": "In our tests on 74 crystals, 83 quadrupole couplings of various elements lay typically 10% from the measured ones, and within 25% four times in five, though small ones can be far off."}, "notes": ["The gradients are for atoms at rest. Vzz is the tensor's principal value of largest size. A coupling is the size of eQVzz/h, for the isotope's tabulated quadrupole moment Q (Stone, IAEA, INDC(NDS)-0833, 2021). A site's number counts its element's sites in the structure's order.", "Spin–orbit coupling is left out, which can move the gradients at and beside Pb. In our tests it moved some heavy elements' by next to nothing, and Bi's in Bi₂Se₃ by over half.", "We haven't compared a gradient at Pb1 and Pb2 with measurement, so the known error doesn't cover it.", "The remaining notes are on the crystal's structure and ground state.", "In a wide-gap oxide of Ti, V, Nb, Ta, Mo or W, the gap in r²SCAN is typically 0 to 15% below the measured edge of absorption, by our tests.", "With spin–orbit coupling a gap in r²SCAN is usually too narrow, so it needn't be nearer the real one than the gap without."], "caution": "Some of these results are doubtful; see the notes after them.", "structure": {"cell": {"a": 5.962, "b": 5.804, "c": 7.983, "beta": 90.44}, "sites": [["Pb", "2a", 0, 0, 0], ["Pb", "2a", 0.001, 0, 0.5207], ["Zr", "2a", 0.4454, 0, 0.2727], ["Ti", "2a", 0.4693, 0, 0.7731], ["O", "2a", 0.3984, 0, 0.0136], ["O", "2a", 0.4001, 0, 0.5399], ["O", "4b", 0.1559, 0.2506, 0.7797], ["O", "4b", 0.1641, 0.2363, 0.2844]], "relaxed_in": "r²SCAN", "starting_structure": "a calculated one from the Materials Project"}, "values": {"sites": {"Pb1": {"Vzz_1e21_V_per_m2": -24.3, "asymmetry": 0.25}, "Pb2": {"Vzz_1e21_V_per_m2": -20.8, "asymmetry": 0.55}, "Zr": {"Vzz_1e21_V_per_m2": 5.28, "asymmetry": 0.28, "isotope": "91Zr", "quadrupole_coupling_size_MHz": 22.5, "highest_NQR_line_MHz": 6.64}, "Ti": {"Vzz_1e21_V_per_m2": 5.11, "asymmetry": 0.9, "Vzz_axis": "at 53° to its shortest bond (to O)", "isotope": "49Ti", "quadrupole_coupling_size_MHz": 30.5, "highest_NQR_line_MHz": 5.97}, "O1": {"Vzz_1e21_V_per_m2": -1.34, "asymmetry": 0.86, "isotope": "17O", "quadrupole_coupling_size_MHz": 0.828, "highest_NQR_line_MHz": 0.224}, "O2": {"Vzz_1e21_V_per_m2": -1.45, "asymmetry": 0.39, "isotope": "17O", "quadrupole_coupling_size_MHz": 0.895, "highest_NQR_line_MHz": 0.261}, "O3": {"Vzz_1e21_V_per_m2": -0.95, "asymmetry": 0.72, "isotope": "17O", "quadrupole_coupling_size_MHz": 0.589, "highest_NQR_line_MHz": 0.163}, "O4": {"Vzz_1e21_V_per_m2": 2.21, "asymmetry": 0.8, "isotope": "17O", "quadrupole_coupling_size_MHz": 1.37, "highest_NQR_line_MHz": 0.373}}}, "ground_state": {"method": "r²SCAN", "program": "dft", "energy_above_hull_meV_per_atom": 29, "magnetic_order": "none"}, "notes_on_the_results": {"notes": ["Where the asymmetry is near 1, Vzz's sign and axis say little.", "The remaining notes are on the crystal's structure and ground state.", "The crystal's relaxation began in space group P1 with 10 atoms in the primitive cell, and ended within 0.03 Å of the higher symmetry of space group Cm.", "Another structure of this formula, one from the Materials Project in space group P4mm, lies 8 meV per atom below the crystal."]}, "run_times": {"this_property": ["r²SCAN single point with electric field gradients (10 atoms, 288 k-points): 14 s on 16 vCPUs (AMD EPYC)."]}}